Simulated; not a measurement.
{"formula": "C2H6N4O", "space_group": "P2_1/c", "property": "band gap", "method": {"name": "HSE06, without phonons or spin–orbit coupling, but for the values that name the coupling", "program": "dft", "known_error": "In our tests on crystals of molecules or rare-gas atoms, HSE06's gap was 2 to 4.6 eV narrower than our G₀W₀'s and 3.8 narrower than one measured band gap, though 0.3 above one edge of absorption."}, "notes": ["Coordinates of k are in the reciprocal axes of the conventional cell."], "values": {"band_gap_eV": 6.05, "gap_type": "direct", "valence_top_at": "zone-boundary point k = (0.5, 0, 0)", "conduction_bottom_at": "zone-boundary point k = (0.5, 0, 0)", "least_direct_gap_eV": 6.05, "band_gap_with_spin_orbit_eV": 6.05}, "structure": {"cell": {"a": 3.712, "b": 10.996, "c": 11.01, "beta": 91.75}, "sites": [["C", "4e", 0.0825, 0.1678, 0.2558], ["C", "4e", 0.1793, 0.7442, 0.9121], ["H", "4e", 0.1731, 0.1146, 0.8023], ["H", "4e", 0.2308, -0.0076, 0.897], ["H", "4e", 0.2721, 0.5613, 0.9118], ["H", "4e", 0.3958, 0.6372, 0.0462], ["H", "4e", 0.5133, 0.1128, 0.9102], ["H", "4e", 0.4819, 0.518, 0.7117], ["O", "4e", 0.1764, 0.6586, 0.4728], ["N", "4e", 0.0567, 0.7364, 0.7932], ["N", "4e", 0.2159, 0.0854, 0.3086], ["N", "4e", 0.3087, 0.6402, 0.9585], ["N", "4e", 0.3569, 0.0608, 0.8502]], "relaxed_in": "r²SCAN+rVV10", "starting_structure": "a measured one from the Crystallography Open Database"}, "ground_state": {"method": "r²SCAN+rVV10", "program": "dft", "energy_above_hull_meV_per_atom": 65, "band_gap_eV": 5.07, "magnetic_order": "none"}, "notes_on_the_results": {"notes": ["Spin–orbit coupling doesn't change the gap in r²SCAN on this structure, and so is taken not to change HSE06's.", "The remaining notes are on the crystal's structure and ground state.", "Its volume ends 6% smaller than in the measured structure from which it began. The calculation leaves out thermal and zero-point expansion."]}, "run_times": {"this_property": ["HSE06 single point with band energies (52 atoms, 12 k-points, bands at 4 k-points): 31 s on 16 vCPUs (AMD EPYC).", "r²SCAN single point, 2 runs (52 atoms): 5 s (24 k-points) and 12 s (90 k-points) on 16 vCPUs (AMD EPYC).", "r²SCAN single point with band energies, 2 runs (52 atoms, 24 k-points): 9 s (bands at 17 k-points) and 16 s (bands at 81 k-points) on 16 vCPUs (AMD EPYC).", "r²SCAN+SOC single point with band energies (52 atoms, 24 k-points, with a search for the band edges over many further k-points): 18 s on 16 vCPUs (AMD EPYC).", "Together these used 24 vCPU-minutes.", "Of these, the runs added for a study of the band edges with spin–orbit coupling (methods run: r²SCAN, r²SCAN+SOC) used 16 vCPU-minutes.", "A calculation may also rest on runs that weren't added for it."]}}